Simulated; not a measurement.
{"formula": "CdIn4Sb4Se", "space_group": "R3m", "property": "infrared spectrum", "method": {"name": "r²SCAN+rVV10, from the harmonic vibrations at Γ and the Born charges, with the response to a field in r²SCAN", "program": "dft", "known_error": "In our tests of r²SCAN on 200 measured infrared and Raman lines of 41 crystals, half of the frequencies were within 1.6% and nine in ten within 7%, soft ones worst, but no intensity was compared with a measurement."}, "notes": ["Those differ slightly, which adds to the error of any difference between the runs, and can by itself fail a check.", "By symmetry, the optical modes are 9A1 + 9E, seen in both Raman and infrared spectra.", "Only a few kinds of bond are examined in naming a mode's motion, so it may also stretch others.", "The lines are at their harmonic, transverse frequencies. Stability away from Γ wasn't calculated. Intensities are areas, averaged over directions and for a mole of the formula as it's written. A relative one has the largest as 100. Brackets give the direction of the field that is absorbed. Only the main shares of the kinetic energy are given."], "caution": "Some of these results are doubtful; see the notes after them.", "values": {"infrared_active_lines": 18, "strongest_line_cm-1": null}, "structure": {"cell": {"a": 4.57, "c": 55.59}, "sites": [["Cd", "3a", 0, 0, 0], ["In", "3a", 0, 0, 0.1983], ["In", "3a", 0, 0, 0.3957], ["In", "3a", 0, 0, 0.5997], ["In", "3a", 0, 0, 0.7968], ["Sb", "3a", 0, 0, 0.1473], ["Sb", "3a", 0, 0, 0.5487], ["Sb", "3a", 0, 0, 0.7458], ["Sb", "3a", 0, 0, 0.9501], ["Se", "3a", 0, 0, 0.3484]], "relaxed_in": "r²SCAN+rVV10", "starting_structure": "a calculated one, made by putting other elements into a structure from the Materials Project or the Crystallography Open Database and relaxing it with the learned potential PET-OMat"}, "ground_state": {"method": "r²SCAN+rVV10", "program": "dft", "energy_above_hull_meV_per_atom": 18, "magnetic_order": "none"}, "notes_on_the_results": {"notes": ["In r²SCAN+rVV10 the gap is only 0.05 eV, under our limit of 0.1 eV, below which the response to a field may not be converged. So the spectrum's numbers are only as calculated, and none but the number of lines counts as a value.", "The Born charges, as means over directions and each element's atoms, are 2.31 for Cd, 2.31 for In, −2.14 for Sb and −2.99 for Se. A line's dipole needn't follow from the mean Born charges, since their principal values run from 1.91 to 3.15 for In and from −3.87 to −2.54 for Se.", "The highest longitudinal wave lies at 212 cm⁻¹.", "Spin–orbit coupling closes the gap in r²SCAN+rVV10, so these values, which leave it out, may be far off.", "The remaining notes are on the crystal's structure and ground state.", "In r²SCAN+rVV10, a gap as narrow as this crystal's is often half the real one, or less."]}, "run_times": {"this_property": ["r²SCAN+rVV10 finite-difference Γ-point phonons with their ground state (10 atoms, 128 k-points): 2.3 min on 16 vCPUs (AMD EPYC).", "r²SCAN DFPT permittivity and Born charges with their ground state (10 atoms, 128 k-points, 784-point k-mesh for the field's response in a reduced basis): 7.6 min on 16 vCPUs (AMD EPYC).", "r²SCAN DFPT permittivity and Born charges with their ground state (10 atoms, 578 k-points, 1,323-point k-mesh for the density and further k-points of its own for the field's response): 4.0 min on 16 vCPUs (AMD EPYC).", "Together these used 3.7 vCPU-hours."]}}